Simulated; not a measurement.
{"formula": "CsCoCrF6", "space_group": "C2/m", "property": "magnetic ground state among collinear orders", "method": {"name": "r²SCAN+U (U = 2.3 eV on Co and 1 eV on Cr)", "program": "dft", "known_error": "On oxides and halides with a U in our tests, it told rightly whether a magnet has a net moment or is an antiferromagnet in 158 of 184, missed measured ordered moments by 0.3 μB on average, and gave an order to 10 of 11 that really have none. Its competing phases and elements may have used any of our builds. Put on one zero, their energies agreed within 0.13 meV per atom in nine of ten, but about one magnetic run in fifty ended in another state."}, "notes": ["The moments are spins alone, and a site's is that within a sphere whose radius is about 0.4 of its atom's shortest bond.", "A label such as Cr2 counts that element's sites, in the structure's order.", "In our tests on five chlorides and bromides, the gap in r²SCAN with a U was up to 1.5 eV too narrow. We have tested no fluoride, whose gap may be several eV too narrow.", "With a U, an order of the d orbitals can distort a crystal far more than it really does."], "caution": "Some of these results are doubtful; see the notes after them.", "structure": {"cell": {"a": 12.723, "b": 7.327, "c": 7.307, "beta": 124.87}, "sites": [["Cs", "4i", 0.3793, 0, 0.6327], ["Co", "4e", 0.25, 0.25, 0], ["Cr", "2a", 0, 0, 0], ["Cr", "2c", 0, 0, 0.5], ["F", "4i", 0.0598, 0, 0.3095], ["F", "4i", 0.3262, 0, 0.0708], ["F", "8j", 0.1223, 0.1858, 0.0756], ["F", "8j", 0.1223, 0.1859, 0.6688]], "relaxed_in": "r²SCAN+U (U = 2.3 eV on Co and 1 eV on Cr)", "starting_structure": "a calculated one from the Materials Project"}, "values": {"magnetic_order": "ferrimagnetic", "kind_of_order_is_decided_in_this_method": true, "net_moment_μB_per_formula_unit": 0.0, "site_moments_μB": {"Co": 2.63, "Cr2": -2.39, "Cr1": -2.39, "F2": 0.06}, "list_of_orders": [{"order": "the ground state's order (spins opposed in none of the Cr1–Cr2 pairs at 3.65 Å, none of the Co–Co pairs at 3.67 Å, all of the Co–Cr1 pairs at 3.68 Å, all of the Co–Cr2 pairs at 3.68 Å and none of the Co–Co pairs at 6.38 Å)", "energy_meV_per_magnetic_atom": -5.5}, {"order": "spins opposed in half of the Cr1–Cr2 pairs at 3.65 Å, none of the Co–Co pairs at 3.67 Å, all of the Co–Cr1 pairs at 3.68 Å, half of the Co–Cr2 pairs at 3.68 Å and half of the Co–Co pairs at 6.38 Å", "energy_meV_per_magnetic_atom": -4.9}, {"order": "spins opposed in all of the Cr1–Cr2 pairs at 3.65 Å, all of the Co–Co pairs at 3.67 Å, half of the Co–Cr1 pairs at 3.68 Å, half of the Co–Cr2 pairs at 3.68 Å and none of the Co–Co pairs at 6.38 Å", "energy_meV_per_magnetic_atom": -4.6}, {"order": "parallel spins", "energy_meV_per_magnetic_atom": 0}]}, "ground_state": {"method": "r²SCAN+U", "program": "dft", "energy_above_hull_meV_per_atom": 0}, "notes_on_the_results": {"notes": ["By their coarse meshes of k-points, the list's energies can be several meV off.", "The crystal's relaxation began in space group Imma with 18 atoms in the primitive cell, and didn't keep that symmetry.", "Spins are parallel out to 3.65 Å, and opposed in all of the Co–Cr1 pairs at 3.67 Å and in all of the Co–Cr2 pairs at 3.68 Å. The pairs that F bridges at over 140° are Cr–F–Cr at 3.65 Å (142°), all parallel.", "This is the lowest state found from 15 collinear starts. The list's distances and energies, per Co or Cr atom, are from rougher runs with fewer k-points, on the structure relaxed from parallel spins. With the two compared states relaxed and with the full k-points, this state lies 5.7 meV per Co or Cr atom below parallel spins. In rougher runs, whose k-points may differ, another magnetic order lies only 2.2 meV per Co or Cr atom above the one that is given, and has a gap in r²SCAN+U that is about 0.4 eV wider. The list leaves out further states, from −4.6 up.", "The electrons with a U may settle in several states, and this is the lowest that a search found in this cell. The orbitals with a U have less symmetry than the starting structure, and the atoms were free to follow."]}}